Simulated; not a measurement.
{"formula": "C24H18Cl4N2O8", "space_group": "P-1", "property": "band gap under pressure", "method": {"name": "r²SCAN+rVV10, from cells of slightly less and more volume with the shape and atoms relaxed, at 0 K", "program": "dft", "known_error": "In our tests of r²SCAN on nine mostly stiff crystals without moments, the gap's dE/d ln V was on average 1.0 eV from the measured one and its dE/dP 7 meV per GPa, though a soft crystal's error per GPa can be many times that."}, "notes": ["Its molecules, chains or layers are only weakly bound to one another, so the modulus, and any slope per GPa, is rough."], "caution": "Some of these results are doubtful; see the notes after them.", "structure": {"cell": {"a": 4.975, "b": 9.325, "c": 13.137, "alpha": 96.86, "beta": 100.05, "gamma": 104.4}, "sites": [["C", "2i", 0.0172, 0.388, 0.3719], ["C", "2i", 0.0487, 0.0942, 0.9212], ["C", "2i", 0.0918, 0.5536, 0.2382], ["C", "2i", 0.1154, 0.8715, 0.994], ["C", "2i", 0.1379, 0.0205, 0.4123], ["C", "2i", 0.141, 0.4314, 0.2808], ["C", "2i", 0.1371, 0.1003, 0.5978], ["C", "2i", 0.1508, 0.9684, 0.9198], ["C", "2i", 0.2598, 0.1156, 0.5132], ["C", "2i", 0.3067, 0.3526, 0.235], ["C", "2i", 0.3682, 0.5234, 0.1142], ["C", "2i", 0.4227, 0.3989, 0.1515], ["H", "2i", 0.0365, 0.3793, 0.733], ["H", "2i", 0.1057, 0.7298, 0.645], ["H", "2i", 0.1225, 0.5438, 0.6093], ["H", "2i", 0.1531, 0.1596, 0.7496], ["H", "2i", 0.1548, 0.6843, 0.1248], ["H", "2i", 0.1852, 0.4023, 0.4412], ["H", "2i", 0.3428, 0.2537, 0.2648], ["H", "2i", 0.4505, 0.5724, 0.0518], ["H", "2i", 0.4498, 0.6624, 0.885], ["O", "2i", 0.0796, 0.1867, 0.8586], ["O", "2i", 0.2063, 0.7592, 0.9964], ["O", "2i", 0.2431, 0.0308, 0.3351], ["O", "2i", 0.2454, 0.1888, 0.6877], ["N", "2i", 0.2034, 0.5949, 0.1574], ["Cl", "2i", 0.3458, 0.9341, 0.8267], ["Cl", "2i", 0.428, 0.7472, 0.4769]], "relaxed_in": "r²SCAN+rVV10", "starting_structure": "a measured one from the Crystallography Open Database"}, "values": {"gap_slope_with_pressure_meV_per_GPa": 50.4, "gap_slope_with_log_volume_eV": -0.8, "least_direct_gap_slope_with_log_volume_eV": -0.99, "hydrostatic_bulk_modulus_GPa": 15.9}, "ground_state": {"method": "r²SCAN+rVV10", "program": "dft", "energy_above_hull_meV_per_atom": 290, "band_gap_eV": 0.83, "magnetic_order": "none"}, "notes_on_the_results": {"notes": ["With 2% less and more volume (steps of 0.02 in ln V), and the shape and atoms relaxed, the pressure changes by +0.34 and −0.29 GPa, which is a bulk modulus of 15.9 GPa. Each 1% of volume changes a by 0.30%, b by 0.19% and c by 0.37%, and the angles too.", "The r²SCAN+rVV10 gap changes by +16 meV when squeezed and by −16 meV when stretched, so dE/d ln V is −0.80 eV and dE/dP is 50.4 meV per GPa.", "The least direct gap changes by +19 meV when squeezed and by −20 meV when stretched, so its dE/d ln V is −0.99 eV and its dE/dP is 61.9 meV per GPa.", "A slope of under 1 eV in the volume is within the method's error, so even its sign is unsure.", "The remaining notes are on the crystal's structure and ground state.", "In our tests on crystals of molecules, so narrow a gap in r²SCAN+rVV10 was typically 25 to 40% narrower than HSE06's, which may itself be too narrow."]}, "run_times": {"this_property": ["r²SCAN+rVV10 relaxation in a fixed cell, 11 runs (56 atoms, 80 k-points): from 17 s (1 step) to 2.4 min (11 steps) on 16 vCPUs, summing to 10 min.", "r²SCAN+rVV10 single point with band energies, 3 runs (56 atoms, 48 k-points): from 15 s (bands at 60 k-points) to 28 s (bands at 61 k-points) on 16 vCPUs, summing to 59 s.", "Together these used 3.0 vCPU-hours."]}}